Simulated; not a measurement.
{"material": "amorphous Ti₆₉Pb₁₈Si₁₃ oxide", "family": "optical oxide films and glasses", "design": {"base": "Ti", "second": "Si", "second_percent": 13, "third": "Pb", "third_percent": 18, "fourth": null, "fourth_percent": 0}, "nominal_atomic_percent": {"O": 64.54, "Pb": 6.38, "Si": 4.61, "Ti": 24.47}, "method": "One cell of this glass, which learned potentials quenched from the melt and DFT then relaxed. One cell's values scatter about the glass's. Springs kept the hot anions from pairing. So fast a quench leaves more disorder than a real glass has, and the composition may really crystallise or unmix. VASP then calculated the cells in r²SCAN+rVV10 at one k-point, without spin. A cell counts as relaxed if no force is over 0.15 eV/Å. A learned potential proposes how the ions follow a strain or a field, and directions in which it slides are pinned. That can leave one cell's modulus a fifth too high. The moduli are Voigt's averages, an upper bound. Neighbours are counted within 1.32 times the cation's usual distance to its three nearest anions, and their means are over the cations. The mean bond length averages each kind of bond's median. The formation energy is from the elements' crystals and molecules, whose runs had their own cutoff and k-meshes, with no correction. The electrons' responses are plain r²SCAN's. The spectrum is of independent electrons on a finer mesh, with the empty bands raised by HSE06's shift. Tauc's line is fitted where α is 30,000 to 200,000 per cm, and no gap is given where it ends well below the cells' lowest transitions. The index is at 633 nm, from ε∞ in a finite field, with that spectrum's dispersion.", "check_against_measurements": {"summary": "Against measurements on dense films and bulk glasses of oxides and oxynitrides, this method's mean error, and its root-mean-square error in a change, were: density 1% low and 5% (45 cases); Young's modulus 18% low and 21% (29 cases); index 1% high and 3% (34 cases); dielectric constant κ 3% low and 37% (76 cases); Tauc gap 13% low and 23% (31 cases, and 1 with no value). Over amorphous materials of all sorts, they were 1% high and 2% for 50 bond lengths, and 1% high and 13% for 53 coordination numbers. No formation energy or thermal conductivity was compared.", "properties": {"density": {"bar": "met", "least_change_taken_as_resolved": "12%"}, "Young's modulus": {"bar": "missed, with an error in a change of 21% (23% among films), against a bar of 11% and 64% for predicting no change", "least_change_taken_as_resolved": "26%"}, "refractive index": {"bar": "missed, with an error in a change of 4.1% among films, against a bar of 3.5% and 19% for predicting no change", "least_change_taken_as_resolved": "7%"}, "dielectric constant κ": {"bar": "missed, with an error in a change of 37% (45% among films), against a bar of 15% and 90% for predicting no change", "least_change_taken_as_resolved": "57%"}, "Tauc gap": {"bar": "missed, with an error in a change of 23%, against a bar of 9% and 39% for predicting no change", "least_change_taken_as_resolved": "26%"}, "mean bond length": {"bar": "missed, with an error in a change of 2.7% among films, against a bar of 2% and 22% for predicting no change", "least_change_taken_as_resolved": "4%"}, "mean coordination number": {"bar": "missed, with an error in a change of 13% (15% among films), against a bar of 10% and 69% for predicting no change", "least_change_taken_as_resolved": "17%"}}}, "atoms_in_the_cell": {"O": 64, "Pb": 6, "Si": 5, "Ti": 24}, "density_g_per_cm3": 4.686, "youngs_modulus_gpa": 84.345, "mean_coordination": 5.514, "mean_bond_length_angstrom": 2.014, "formation_energy_ev_per_atom": -3.021, "static_dielectric_constant": 29.038, "refractive_index": 2.278, "tauc_gap_ev": 3.845, "bulk_modulus_gpa": 59.663, "shear_modulus_gpa": 33.354, "electronic_dielectric_constant": 4.892, "hse06_gap_between_levels_at_gamma_ev": 3.749, "failures": [], "structure_from_the_learned_potential": {"cubic_cell_side_angstrom": 10.839, "positions_angstrom": {"O": [[3.391, 0.406, 3.141], [8.589, 4.287, 2.533], [0.643, 1.316, 2.996], [6.151, 3.248, 9.269], [9.595, 5.223, 0.323], [6.665, 5.026, 0.477], [2.135, 4.77, 0.959], [9.553, 2.392, 4.722], [1.483, 10.634, 5.486], [3.758, 9.145, 5.853], [10.118, 8.524, 9.985], [8.536, 1.494, 2.632], [6.112, 1.082, 10.686], [5.778, 9.295, 7.087], [4.307, 3.774, 0.545], [3.882, 1.888, 6.595], [8.739, 8.233, 5.205], [6.35, 7.401, 5.788], [9.73, 10.71, 4.373], [6.223, 2.382, 1.968], [1.738, 2.536, 5.077], [5.139, 0.349, 5.039], [8.091, 10.167, 0.801], [0.996, 3.637, 9.605], [0.213, 4.134, 3.567], [0.289, 7.343, 1.729], [8.486, 8.304, 8.057], [8.236, 2.011, 7.644], [6.943, 2.392, 5.039], [1.593, 7.663, 5.789], [4.321, 7.271, 7.726], [8.145, 10.647, 6.326], [0.214, 4.199, 6.299], [5.661, 1.018, 8.084], [8.208, 2.486, 10.528], [4.628, 5.965, 2.458], [2.386, 1.595, 0.605], [4.083, 6.059, 9.954], [4.102, 6.802, 5.207], [5.224, 8.444, 3.551], [8.197, 4.455, 6.083], [6.411, 8.482, 10.038], [10.351, 1.226, 9.276], [3.061, 10.511, 7.773], [2.163, 5.219, 4.801], [8.122, 10.693, 9.112], [1.765, 8.251, 8.309], [2.298, 7.487, 3.348], [7.393, 6.76, 2.885], [3.463, 2.949, 9.086], [8.511, 7.395, 0.559], [10.552, 2.726, 1.022], [7.053, 10.602, 3.453], [6.156, 4.873, 4.389], [9.717, 3.925, 8.419], [5.634, 3.998, 6.758], [0.689, 6.407, 9.548], [2.231, 5.328, 7.776], [2.816, 7.476, 0.803], [10.318, 6.48, 7.353], [1.598, 9.606, 1.768], [10.759, 9.727, 7.452], [10.479, 1.443, 6.683], [5.419, 10.435, 1.651]], "Pb": [[4.716, 10.02, 10.376], [4.081, 2.413, 4.349], [9.601, 6.173, 5.105], [1.832, 1.698, 7.783], [8.859, 8.949, 2.954], [6.233, 6.29, 9.076]], "Si": [[1.102, 4.004, 4.899], [1.778, 8.003, 1.918], [4.866, 7.946, 6.302], [6.725, 3.935, 5.548], [2.525, 6.802, 4.788]], "Ti": [[2.013, 9.331, 6.623], [7.239, 1.534, 9.227], [1.97, 0.532, 2.063], [7.02, 0.71, 1.623], [2.506, 3.262, 10.729], [6.016, 3.234, 0.389], [7.659, 8.828, 6.521], [8.037, 5.65, 1.452], [3.643, 5.743, 0.942], [4.883, 2.78, 7.941], [4.645, 0.003, 6.772], [10.038, 2.779, 10.124], [8.147, 1.036, 4.47], [10.338, 6.832, 0.175], [9.839, 2.982, 2.68], [5.754, 6.574, 3.76], [0.419, 5.039, 8.223], [0.244, 0.961, 4.812], [8.135, 9.015, 10.232], [9.458, 0.248, 7.758], [2.827, 6.72, 8.688], [5.087, 10.16, 3.442], [9.38, 3.1, 6.74], [10.635, 8.058, 8.293]]}}, "structure_relaxed_by_dft": {"cubic_cell_side_angstrom": 10.802, "positions_angstrom": {"O": [[3.378, 0.406, 3.037], [8.523, 4.238, 2.518], [0.625, 1.3, 2.953], [6.107, 3.263, 9.286], [9.52, 5.152, 0.268], [6.595, 5.001, 0.503], [2.108, 4.762, 0.966], [9.504, 2.373, 4.699], [1.479, 10.597, 5.438], [3.739, 9.127, 5.868], [10.107, 8.487, 9.994], [8.502, 1.461, 2.627], [6.097, 1.08, 10.675], [5.767, 9.301, 7.068], [4.261, 3.72, 0.62], [3.91, 1.942, 6.538], [8.7, 8.224, 5.202], [6.34, 7.36, 5.82], [9.691, 10.661, 4.348], [6.158, 2.317, 2.014], [1.733, 2.522, 5.025], [5.089, 0.366, 4.979], [8.095, 10.117, 0.791], [0.992, 3.661, 9.563], [0.188, 4.113, 3.534], [0.296, 7.243, 1.745], [8.499, 8.336, 8.061], [8.196, 2.038, 7.624], [6.898, 2.381, 5.077], [1.563, 7.651, 5.752], [4.326, 7.269, 7.759], [8.116, 10.641, 6.297], [0.228, 4.193, 6.261], [5.627, 1.036, 8.075], [8.177, 2.494, 10.493], [4.596, 5.967, 2.48], [2.335, 1.554, 0.542], [4.09, 5.951, 9.924], [4.087, 6.781, 5.232], [5.228, 8.41, 3.601], [8.2, 4.465, 6.017], [6.406, 8.43, 10.0], [10.319, 1.25, 9.226], [3.027, 10.541, 7.73], [2.161, 5.212, 4.736], [8.084, 10.679, 9.088], [1.784, 8.243, 8.293], [2.339, 7.508, 3.326], [7.368, 6.716, 2.896], [3.452, 2.953, 9.073], [8.484, 7.342, 0.566], [10.535, 2.738, 1.007], [7.029, 10.546, 3.458], [6.085, 4.825, 4.383], [9.697, 3.927, 8.366], [5.676, 4.063, 6.816], [0.68, 6.386, 9.512], [2.251, 5.345, 7.738], [2.809, 7.428, 0.75], [10.27, 6.477, 7.335], [1.552, 9.543, 1.709], [10.763, 9.715, 7.448], [10.436, 1.438, 6.647], [5.446, 10.306, 1.625]], "Pb": [[4.702, 9.955, 10.305], [4.117, 2.44, 4.241], [9.613, 6.192, 5.06], [1.815, 1.765, 7.711], [8.855, 8.909, 2.909], [6.229, 6.138, 9.007]], "Si": [[1.104, 3.995, 4.849], [1.775, 7.946, 1.885], [4.856, 7.932, 6.321], [6.708, 3.939, 5.555], [2.522, 6.795, 4.765]], "Ti": [[1.979, 9.31, 6.613], [7.204, 1.545, 9.186], [1.932, 0.505, 2.0], [7.013, 0.668, 1.622], [2.475, 3.251, 10.698], [5.976, 3.186, 0.437], [7.633, 8.82, 6.519], [7.986, 5.611, 1.454], [3.65, 5.687, 0.953], [4.866, 2.801, 7.923], [4.608, 0.04, 6.731], [9.988, 2.821, 10.096], [8.091, 0.993, 4.504], [10.291, 6.764, 0.178], [9.785, 2.943, 2.665], [5.735, 6.55, 3.783], [0.433, 5.033, 8.174], [0.246, 0.954, 4.769], [8.117, 8.964, 10.174], [9.455, 0.256, 7.772], [2.831, 6.704, 8.714], [5.048, 10.113, 3.411], [9.357, 3.092, 6.692], [10.619, 8.033, 8.298]]}}, "run_times": ["melt and quench on the learned potential PET-MAD-S 1.6 (with VASP's single points, to correct its pressure), 6 runs (99 to 101 atoms): 6,029 to 6,378 s each on 4 vCPUs (AMD EPYC).", "r²SCAN+rVV10 relaxation in VASP, 6 runs (99 to 101 atoms): 450 to 2,088 s each on 16 vCPUs (AMD EPYC, Intel Xeon).", "r²SCAN response to a field in VASP, 4 runs (99 to 101 atoms): 1,035 to 2,300 s each on 16 vCPUs (AMD EPYC, Intel Xeon).", "r²SCAN response to a field in VASP (again, by damped steps, as the Born charges had missed their sum rule), 3 runs (99 to 101 atoms): 1,893 to 3,087 s each on 16 vCPUs (AMD EPYC, Intel Xeon).", "r²SCAN+rVV10 force constants in VASP, 4 runs (99 to 101 atoms): 722 to 1,254 s each on 16 vCPUs (AMD EPYC).", "r²SCAN+rVV10 elastic constants in VASP, 6 runs (99 to 101 atoms): 1,809 to 3,287 s each on 16 vCPUs (AMD EPYC).", "HSE06 levels in VASP, 4 runs (99 to 101 atoms): 219 to 478 s each on 16 vCPUs (AMD EPYC).", "r²SCAN optical spectrum in VASP, 4 runs (99 to 101 atoms): 820 to 1,565 s each on 16 vCPUs (AMD EPYC)."]}